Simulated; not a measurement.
{"formula": "Ca6Sn2NCl", "space_group": "Fm-3m", "property": "orbital make-up of the electronic states", "method": {"name": "r²SCAN+rVV10, with Löwdin's projections of the states", "program": "our DFT code", "known_error": "In our tests on 61 crystals, our DFT code and VASP agreed within 0.05 eV on a centre and 1 point on a share nine times in ten, but another choice of orbitals often changes a share by 10 to 60% of itself, and typically moves a centre by 0.1 eV, or by 0.3 for an early metal's d and 0.7 for a metal's p."}, "notes": ["Our DFT code projects the states on free atoms' orbitals, made orthogonal by Löwdin's method, and our own script averages over energy, so counts and shares are approximate.", "A shell's centre is the mean energy of the middle 80% of its filled states, over all its element's atoms, and its marks are the means around their 10% and 90% points. Its count includes its share of the bonds, so a formally empty shell has one too.", "What a shell has below the lowest energy that is counted, as in the 2s bands of N, O and F, is left out, so its count can be short.", "Energies are from the valence-band top, and states are counted down to −12 eV, or −17 for Sn 5s. A shell may have gaps between its marks, so its centre is a mean and needn't be a level. Weight in a distant band can pull a mark far out, and the centre too.", "The shares of the highest filled and the lowest empty state are means over any states that are degenerate with them. Those within 0.3 eV can differ, since a flatter band nearby can outweigh that state.", "The rest of the states lies in shells that aren't named, such as most elements' outer s, or in no orbital, as between the atoms. Most metals' empty p shells aren't projected on, so their neighbours' counts and shares take in part of that weight.", "The empty d shell of Ca is projected on for the shares, and not for the counts.", "The d shell of Ca is wide enough to take in part of the neighbours' states, so its weight in the filled states can be too high.", "These states are calculated without spin–orbit coupling, which would split Sn 5p, and could mix or swap the make-up of the band edges.", "The remaining notes are on the crystal's structure and ground state.", "The ground state's two gaps alone don't show whether spin–orbit coupling has inverted the bands.", "With spin–orbit coupling a gap in r²SCAN+rVV10 is usually too narrow, unless the bands are inverted, so it needn't be nearer the real one than the gap without."], "caution": "The crystal's structure or ground state is in some doubt; see the notes after the results.", "structure": {"cell": {"a": 10.089}, "sites": [["Ca", "24e", 0.2319, 0, 0], ["Sn", "8c", 0.25, 0.25, 0.25], ["N", "4a", 0, 0, 0], ["Cl", "4b", 0.5, 0.5, 0.5]], "relaxed_in": "r²SCAN+rVV10", "starting_structure": "a calculated one from the Alexandria database"}, "values": {"filled_shells": {"Sn 5s": {"electrons_per_atom": 1.7, "centre_eV": -6.81, "lower_mark_eV": -7.3, "upper_mark_eV": -6.0}, "Sn 5p": {"electrons_per_atom": 4.5, "centre_eV": -1.49, "lower_mark_eV": -2.4, "upper_mark_eV": -0.8}, "N 2p": {"electrons_per_atom": 4.9, "centre_eV": -3.27, "lower_mark_eV": -3.4, "upper_mark_eV": -2.5}, "Cl 3p": {"electrons_per_atom": 5.7, "centre_eV": -7.81, "lower_mark_eV": -7.9, "upper_mark_eV": -7.3}}, "shares_within_0.3_eV_of_the_valence_band_top_percent": {"Sn 5p": 73, "Ca 3d": 19, "Cl 3p": 1, "N 2p": 1, "the rest": 6}, "shares_within_0.3_eV_of_the_conduction_band_bottom_percent": {"Ca 3d": 78, "Sn 5p": 6, "the rest": 15}, "shares_of_the_highest_filled_state_percent": {"Sn 5p": 91, "Ca 3d": 2, "Cl 3p": 1, "N 2p": 1, "the rest": 4}, "shares_of_the_lowest_empty_state_percent": {"Ca 3d": 82, "the rest": 18}}, "ground_state": {"method": "r²SCAN+rVV10", "program": "our DFT code", "energy_above_hull_meV_per_atom": 7, "magnetic_order": "none"}, "notes_on_the_results": {"notes": ["The remaining notes are on the crystal's structure and ground state.", "In r²SCAN+rVV10, a gap as narrow as this crystal's is often half the real one, or less."]}, "run_times": {"this_property": ["Our DFT code, r²SCAN+rVV10 single point with density of states, 2 runs (10 atoms, 5×5×5 k-mesh, 10×10×10 k-mesh for the density of states): 15 to 18 s each on 16 vCPUs (Intel Xeon).", "Of these, the runs added for the analysis of the shells (methods run: r²SCAN+rVV10) used 4.8 vCPU-minutes.", "Of these, the runs added for the analysis of the band edges (methods run: r²SCAN+rVV10) used 4.0 vCPU-minutes.", "A calculation may also rest on runs that weren't added for it."]}}